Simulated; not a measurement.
{"material": "amorphous Ga₀.₇Nb₀.₃O₁.₈ on monolayer MoS₂", "family": "amorphous insulators on monolayer channels", "design": {"channel": "MoS2", "host": "Ga", "guest": "Nb", "share": 0.3, "nitrogen": 0}, "what": "one periodic stack of amorphous Ga₀.₇Nb₀.₃O₁.₈ and monolayer MoS₂, with two interfaces", "formula": "Ga31Mo12Nb13H8O83S24", "method": "A stack is periodic, with one perfect trigonal prismatic sheet of 12 formula units between the two faces of a film of the insulator. The film was melted and quenched alone by the learned potential PET-MAD, with every mass set to 25 u, and four hydrogens on each face, which extra anions balance (two H₂O in an oxide). Restraints kept it within 21 Å, the anions apart, and each hydrogen on an anion near its face. That potential, with D3's dispersion, laid the sheet on the film and set the stack's height. Then r²SCAN+rVV10 relaxed its atoms for up to about eight steps at Γ, and r²SCAN at one other k-point lined up the sheet and the film's middle by the potentials at their atoms. The insulator's edges are medians over 6 cells of the glass alone, which PET-MAD quenched and r²SCAN relaxed. They are from PBE0 with 1/ε∞ of exact exchange, in one snapshot of PET-MAD's zero-point and 300 K vibrations. The sheet is cut from the 2H crystal, as r²SCAN+rVV10 relaxes that. Its edges are the free sheet's in HSE06, each moved as spin–orbit coupling moves r²SCAN's. The code is our DFT code, but for the crystal, the spin–orbit shifts and the glass's ε∞, which are VASP's.", "check_against_measurements": {"summary": "This method failed its check, against 20 barriers for holes by photoemission on MoS₂ and WS₂ of one or more layers. A change of insulator was 1.31 eV off (root mean square), where 0.5 was allowed and predicting no change gives 1.28. The values were 1.0 eV off, and the worst, one each of TiO₂ and ZnO, 2.5 eV. Three changes of channel on silica were 0.95 eV off, against 0.57. Six conduction edges by internal photoemission were from 0.4 eV too low to 1.4 eV too high. These figures are from before hydrogen was tethered to the anions in the melt. The channel's gap, which the barrier for electrons subtracts, is unchecked, as are the density, the permittivity and the bonds.", "properties": {}}, "caveats": ["The barriers rest on the dipoles of the film's faces, which the potential and the assumed amount of hydrogen set, and the standard errors leave that out. The potential feels no long-range field, and nothing keeps a film unpolarised. So a stack's barriers are for the film's middle, between faces whose own can differ by 2 eV. An insulator that is grown on a sheet may meet it quite differently, and its screening of the sheet's gap isn't included.", "A stack has a gap if r²SCAN gives it over 0.3 eV at its one k-point. The others are averaged in, and the mean is unsound if they are the majority.", "By our own rule, a cell is partly crystallised if its cations' strongest Bragg peak is over half a perfect crystal's. Glassy ones have 0.15 to 0.4 of it, and some lie between.", "The hybrid's gaps of these glasses can miss those of real films by about 2 eV either way. Silica's is 9.9 eV against a measured 8.9 (Afanas'ev and Stesmans, 2000).", "The quick quench leaves defects in some films, such as molecules of water, or silicon with under four anions."], "this_stack": {"electron_barrier_ev": 0.321, "hole_barrier_ev": 3.491, "r2scan_gap_at_one_k_point_ev": 1.407}, "mean_of_all_stacks": {"electron_barrier_ev": 1.098, "hole_barrier_ev": 2.716, "percent_with_a_gap": 100.0}, "partly_crystallised": false, "strongest_bragg_peak_of_the_cations": 0.469, "closest_pair_across_without_hydrogen": {"atoms": "S–O", "angstrom": 2.85}, "hydrogens_on_no_anion": 0, "oxygens_with_two_or_more_hydrogens": 0, "quench_ps": 15.0, "structure_from_learned_potential": {"lattice_angstrom": [[11.0, 0.0, 0.0], [-5.5, 9.526, 0.0], [0.0, 0.0, 26.168]], "sites_fractional": [["Mo", 0.1663, 0.6555, 0.0555], ["S", 0.8319, 0.3225, 0.9962], ["S", 0.8333, 0.3232, 0.1151], ["Mo", 0.3336, 0.9883, 0.0556], ["S", 0.9996, 0.6548, 0.9961], ["S", 0.0, 0.6562, 0.1148], ["Mo", 0.1675, 0.1567, 0.0551], ["S", 0.833, 0.8219, 0.9961], ["S", 0.8344, 0.8234, 0.1148], ["Mo", 0.334, 0.4894, 0.0555], ["S", 0.9999, 0.1563, 0.9958], ["S", 0.9996, 0.1565, 0.1142], ["Mo", 0.5006, 0.8222, 0.0557], ["S", 0.1668, 0.4895, 0.9962], ["S", 0.1662, 0.489, 0.1148], ["Mo", 0.501, 0.3237, 0.0557], ["S", 0.1679, 0.9896, 0.9958], ["S", 0.1669, 0.9888, 0.1141], ["Mo", 0.6671, 0.6553, 0.0558], ["S", 0.3345, 0.3237, 0.9959], ["S", 0.334, 0.3234, 0.1146], ["Mo", 0.833, 0.9892, 0.0553], ["S", 0.5012, 0.6558, 0.9962], ["S", 0.5006, 0.6557, 0.1152], ["Mo", 0.6674, 0.156, 0.056], ["S", 0.3336, 0.8218, 0.9963], ["S", 0.3331, 0.8219, 0.115], ["Mo", 0.8325, 0.4891, 0.0557], ["S", 0.5013, 0.1555, 0.9973], ["S", 0.4998, 0.1561, 0.1152], ["Mo", 0.0003, 0.822, 0.0551], ["S", 0.6668, 0.4894, 0.9962], ["S", 0.6671, 0.4899, 0.1155], ["Mo", 0.9989, 0.3227, 0.0552], ["S", 0.6666, 0.9897, 0.9963], ["S", 0.6675, 0.9896, 0.1151], ["O", 0.1551, 0.8155, 0.4161], ["Ga", 0.3869, 0.045, 0.5546], ["O", 0.2053, 0.4269, 0.4778], ["O", 0.4048, 0.493, 0.7018], ["O", 0.4049, 0.7118, 0.6374], ["O", 0.1903, 0.2126, 0.8003], ["O", 0.2729, 0.7284, 0.5081], ["Nb", 0.1604, 0.0044, 0.446], ["Ga", 0.1225, 0.5354, 0.5137], ["Ga", 0.4128, 0.8814, 0.6538], ["O", 0.5692, 0.7864, 0.7306], ["Ga", 0.6045, 0.6828, 0.493], ["Ga", 0.3761, 0.7235, 0.5651], ["O", 0.9543, 0.3547, 0.502], ["O", 0.7643, 0.0083, 0.3573], ["Nb", 0.0076, 0.6153, 0.6413], ["O", 0.7401, 0.8347, 0.4561], ["O", 0.598, 0.8401, 0.234], ["O", 0.7594, 0.4585, 0.5263], ["O", 0.629, 0.1742, 0.8331], ["Ga", 0.4623, 0.9256, 0.3413], ["O", 0.8563, 0.8811, 0.6861], ["O", 0.7677, 0.6991, 0.528], ["O", 0.9483, 0.4781, 0.785], ["Nb", 0.0534, 0.3616, 0.3469], ["Ga", 0.281, 0.0612, 0.3206], ["O", 0.4893, 0.4892, 0.2308], ["Nb", 0.753, 0.2723, 0.5153], ["O", 0.4764, 0.8784, 0.8169], ["O", 0.3992, 0.9514, 0.717], ["O", 0.6789, 0.2021, 0.4538], ["O", 0.0155, 0.2343, 0.3966], ["O", 0.9276, 0.25, 0.8357], ["O", 0.8976, 0.1672, 0.6748], ["O", 0.468, 0.3703, 0.7917], ["O", 0.7374, 0.1339, 0.5581], ["O", 0.985, 0.7071, 0.3355], ["Ga", 0.2622, 0.1109, 0.7668], ["O", 0.8325, 0.9358, 0.5772], ["Ga", 0.0647, 0.1155, 0.2541], ["O", 0.0187, 0.8676, 0.4982], ["Ga", 0.5424, 0.2879, 0.839], ["Ga", 0.8416, 0.9891, 0.4144], ["O", 0.5291, 0.5871, 0.4285], ["O", 0.5129, 0.7872, 0.3316], ["Ga", 0.4174, 0.7262, 0.7734], ["Ga", 0.9577, 0.8554, 0.3341], ["Ga", 0.6601, 0.4847, 0.6605], ["O", 0.6174, 0.0685, 0.2946], ["Ga", 0.3181, 0.8375, 0.4501], ["O", 0.8974, 0.0797, 0.4785], ["O", 0.2845, 0.0557, 0.609], ["O", 0.3182, 0.0022, 0.4874], ["O", 0.8875, 0.3178, 0.3144], ["O", 0.0323, 0.5864, 0.5691], ["Ga", 0.8274, 0.8026, 0.622], ["O", 0.9928, 0.671, 0.7119], ["O", 0.7954, 0.5634, 0.4114], ["O", 0.3021, 0.0976, 0.3911], ["Ga", 0.5181, 0.6679, 0.674], ["O", 0.2443, 0.5297, 0.5676], ["O", 0.7168, 0.4581, 0.835], ["O", 0.5047, 0.3448, 0.6322], ["Ga", 0.0889, 0.5124, 0.7425], ["O", 0.046, 0.5059, 0.3859], ["O", 0.0627, 0.4817, 0.6704], ["Nb", 0.8206, 0.5509, 0.78], ["O", 0.1733, 0.2807, 0.6256], ["O", 0.1189, 0.2918, 0.285], ["O", 0.8768, 0.0476, 0.2526], ["Ga", 0.519, 0.0454, 0.779], ["O", 0.3256, 0.2718, 0.5527], ["Nb", 0.9114, 0.6513, 0.53], ["O", 0.9019, 0.0231, 0.7648], ["O", 0.3574, 0.2262, 0.2844], ["O", 0.2622, 0.4861, 0.3458], ["O", 0.598, 0.2847, 0.3622], ["O", 0.6393, 0.9449, 0.647], ["O", 0.9886, 0.9453, 0.398], ["O", 0.6902, 0.4807, 0.7282], ["O", 0.0056, 0.6153, 0.4763], ["Nb", 0.4287, 0.6238, 0.3758], ["O", 0.6691, 0.3653, 0.2617], ["Ga", 0.0163, 0.1977, 0.7918], ["O", 0.3991, 0.1062, 0.8017], ["O", 0.118, 0.354, 0.7415], ["O", 0.4616, 0.2834, 0.8989], ["Nb", 0.9873, 0.6346, 0.3993], ["O", 0.6546, 0.646, 0.6401], ["Ga", 0.049, 0.2553, 0.4691], ["O", 0.3538, 0.703, 0.4149], ["Ga", 0.5105, 0.3529, 0.5214], ["O", 0.2049, 0.7849, 0.6509], ["O", 0.536, 0.5054, 0.3415], ["O", 0.6787, 0.0822, 0.7437], ["Ga", 0.8751, 0.911, 0.5103], ["O", 0.9512, 0.7466, 0.6007], ["O", 0.1295, 0.9332, 0.7479], ["O", 0.4429, 0.927, 0.5834], ["O", 0.7847, 0.7969, 0.307], ["Ga", 0.0717, 0.3182, 0.6684], ["O", 0.3583, 0.5546, 0.8027], ["Nb", 0.3133, 0.2267, 0.6329], ["Ga", 0.6671, 0.9532, 0.5765], ["O", 0.509, 0.3241, 0.4502], ["Ga", 0.704, 0.2693, 0.3107], ["O", 0.4991, 0.5151, 0.5273], ["O", 0.2905, 0.2108, 0.7065], ["O", 0.159, 0.1558, 0.469], ["O", 0.4663, 0.9777, 0.4084], ["O", 0.5559, 0.7911, 0.5374], ["Nb", 0.7623, 0.0076, 0.7054], ["Ga", 0.1947, 0.8193, 0.7207], ["O", 0.097, 0.0024, 0.2986], ["Ga", 0.6042, 0.4634, 0.4011], ["O", 0.3334, 0.936, 0.3035], ["Nb", 0.3385, 0.4031, 0.7647], ["O", 0.8651, 0.7366, 0.7922], ["O", 0.8168, 0.4864, 0.6379], ["Ga", 0.5061, 0.1661, 0.4186], ["O", 0.5483, 0.2161, 0.543], ["Ga", 0.3038, 0.4215, 0.5356], ["Ga", 0.9398, 0.879, 0.7473], ["Nb", 0.5222, 0.4014, 0.2791], ["O", 0.1717, 0.1546, 0.1991], ["Nb", 0.7249, 0.9213, 0.2906], ["O", 0.2379, 0.6892, 0.7531], ["H", 0.559, 0.0506, 0.2645], ["H", 0.2643, 0.1812, 0.2115], ["H", 0.2191, 0.3491, 0.2797], ["H", 0.5141, 0.7493, 0.2332], ["H", 0.4225, 0.8674, 0.8473], ["H", 0.7289, 0.2064, 0.8356], ["H", 0.4336, 0.1957, 0.9156], ["H", 0.9426, 0.3418, 0.8253]]}, "structure_after_r2scan": {"lattice_angstrom": [[11.0, 0.0, 0.0], [-5.5, 9.526, 0.0], [0.0, 0.0, 26.168]], "sites_fractional": [["Mo", 0.1576, 0.6453, 0.0456], ["S", 0.8238, 0.3118, 0.9859], ["S", 0.8248, 0.3126, 0.1054], ["Mo", 0.3246, 0.9786, 0.0458], ["S", 0.9909, 0.6451, 0.9857], ["S", 0.9909, 0.6456, 0.1051], ["Mo", 0.1574, 0.1456, 0.0459], ["S", 0.8241, 0.8119, 0.9858], ["S", 0.8248, 0.8123, 0.1052], ["Mo", 0.3244, 0.4793, 0.0461], ["S", 0.9913, 0.1456, 0.9858], ["S", 0.9904, 0.1453, 0.1052], ["Mo", 0.4914, 0.8123, 0.0458], ["S", 0.1579, 0.4787, 0.986], ["S", 0.1571, 0.4787, 0.1055], ["Mo", 0.4911, 0.3123, 0.0458], ["S", 0.1585, 0.9796, 0.9858], ["S", 0.1575, 0.978, 0.1049], ["Mo", 0.6578, 0.6452, 0.0457], ["S", 0.3239, 0.313, 0.9869], ["S", 0.3247, 0.3126, 0.1053], ["Mo", 0.8244, 0.9789, 0.0455], ["S", 0.491, 0.6454, 0.9861], ["S", 0.4917, 0.646, 0.1056], ["Mo", 0.6581, 0.1454, 0.0461], ["S", 0.3249, 0.8123, 0.986], ["S", 0.3243, 0.8118, 0.1054], ["Mo", 0.824, 0.4787, 0.0456], ["S", 0.4921, 0.1453, 0.9867], ["S", 0.4909, 0.1454, 0.1058], ["Mo", 0.9912, 0.8121, 0.0453], ["S", 0.6569, 0.4781, 0.9858], ["S", 0.6579, 0.4789, 0.1055], ["Mo", 0.9908, 0.312, 0.0455], ["S", 0.6576, 0.979, 0.986], ["S", 0.6583, 0.9787, 0.1056], ["O", 0.1609, 0.8188, 0.4192], ["Ga", 0.3929, 0.0503, 0.5571], ["O", 0.2103, 0.4317, 0.481], ["O", 0.4073, 0.5021, 0.7031], ["O", 0.4013, 0.7176, 0.6412], ["O", 0.1936, 0.2158, 0.8029], ["O", 0.278, 0.7351, 0.5123], ["Nb", 0.1666, 0.009, 0.4476], ["Ga", 0.1272, 0.5401, 0.5176], ["Ga", 0.3938, 0.8795, 0.6559], ["O", 0.5727, 0.7909, 0.7354], ["Ga", 0.61, 0.6873, 0.4955], ["Ga", 0.3834, 0.73, 0.5683], ["O", 0.9594, 0.3564, 0.5062], ["O", 0.7654, 0.0119, 0.3608], ["Nb", 0.002, 0.6126, 0.6448], ["O", 0.7465, 0.839, 0.4585], ["O", 0.6032, 0.8445, 0.2379], ["O", 0.7643, 0.4602, 0.5293], ["O", 0.629, 0.1712, 0.8351], ["Ga", 0.4674, 0.9283, 0.3445], ["O", 0.8657, 0.8839, 0.6899], ["O", 0.7724, 0.7003, 0.5296], ["O", 0.949, 0.4794, 0.789], ["Nb", 0.0574, 0.3637, 0.3489], ["Ga", 0.2854, 0.0625, 0.3226], ["O", 0.4871, 0.4923, 0.2358], ["Nb", 0.7581, 0.2747, 0.5191], ["O", 0.4584, 0.8789, 0.8184], ["O", 0.3938, 0.9494, 0.7198], ["O", 0.6827, 0.2023, 0.4582], ["O", 0.0181, 0.2379, 0.3997], ["O", 0.9307, 0.2505, 0.8399], ["O", 0.8996, 0.1668, 0.6771], ["O", 0.4707, 0.3753, 0.7902], ["O", 0.7403, 0.1361, 0.5628], ["O", 0.9882, 0.7128, 0.3398], ["Ga", 0.2615, 0.1143, 0.7677], ["O", 0.8444, 0.9396, 0.5788], ["Ga", 0.0742, 0.1222, 0.2554], ["O", 0.0245, 0.8691, 0.5004], ["Ga", 0.5398, 0.2855, 0.8394], ["Ga", 0.8466, 0.9954, 0.4173], ["O", 0.5352, 0.5909, 0.4318], ["O", 0.5164, 0.7898, 0.3352], ["Ga", 0.4171, 0.7277, 0.7769], ["Ga", 0.9624, 0.8617, 0.3364], ["Ga", 0.6571, 0.4886, 0.6644], ["O", 0.62, 0.0728, 0.2974], ["Ga", 0.3234, 0.8409, 0.4533], ["O", 0.903, 0.0836, 0.4817], ["O", 0.287, 0.0586, 0.6108], ["O", 0.3255, 0.0078, 0.4897], ["O", 0.8896, 0.3159, 0.3178], ["O", 0.0343, 0.588, 0.5726], ["Ga", 0.8302, 0.8067, 0.6257], ["O", 0.9894, 0.6678, 0.716], ["O", 0.8, 0.568, 0.4162], ["O", 0.3072, 0.1008, 0.3934], ["Ga", 0.5228, 0.6811, 0.6766], ["O", 0.2516, 0.5358, 0.5705], ["O", 0.7127, 0.454, 0.8381], ["O", 0.503, 0.3466, 0.6363], ["Ga", 0.0866, 0.5113, 0.7455], ["O", 0.0517, 0.5115, 0.3866], ["O", 0.0598, 0.4808, 0.6731], ["Nb", 0.8205, 0.5506, 0.7842], ["O", 0.1728, 0.284, 0.6261], ["O", 0.1268, 0.2981, 0.2872], ["O", 0.8858, 0.0546, 0.258], ["Ga", 0.5196, 0.0476, 0.7798], ["O", 0.3309, 0.2761, 0.5551], ["Nb", 0.9165, 0.655, 0.5324], ["O", 0.9004, 0.0233, 0.7692], ["O", 0.3621, 0.2266, 0.2866], ["O", 0.2666, 0.4889, 0.3503], ["O", 0.6055, 0.2892, 0.3661], ["O", 0.656, 0.9258, 0.6487], ["O", 0.9948, 0.9511, 0.4009], ["O", 0.6938, 0.4832, 0.7314], ["O", 0.0129, 0.6163, 0.4794], ["Nb", 0.4335, 0.6269, 0.3791], ["O", 0.6746, 0.3734, 0.2653], ["Ga", 0.0196, 0.1998, 0.7955], ["O", 0.4055, 0.1166, 0.7993], ["O", 0.1167, 0.3541, 0.7438], ["O", 0.4421, 0.2759, 0.8953], ["Nb", 0.9918, 0.6377, 0.4026], ["O", 0.656, 0.6512, 0.6433], ["Ga", 0.0543, 0.2596, 0.472], ["O", 0.3604, 0.7062, 0.4196], ["Ga", 0.5175, 0.3582, 0.5244], ["O", 0.1949, 0.7878, 0.655], ["O", 0.5373, 0.5065, 0.3453], ["O", 0.6755, 0.0841, 0.7424], ["Ga", 0.8828, 0.914, 0.5119], ["O", 0.9496, 0.7452, 0.6036], ["O", 0.1284, 0.9334, 0.7535], ["O", 0.4472, 0.933, 0.5879], ["O", 0.7873, 0.8011, 0.3114], ["Ga", 0.0728, 0.3192, 0.6706], ["O", 0.3602, 0.5569, 0.8054], ["Nb", 0.312, 0.2285, 0.6345], ["Ga", 0.6796, 0.9564, 0.5794], ["O", 0.5135, 0.3269, 0.4534], ["Ga", 0.7079, 0.2741, 0.313], ["O", 0.5048, 0.52, 0.5305], ["O", 0.2825, 0.212, 0.7076], ["O", 0.1636, 0.1587, 0.4718], ["O", 0.4716, 0.9817, 0.4115], ["O", 0.5625, 0.7966, 0.5403], ["Nb", 0.766, 0.0079, 0.7088], ["Ga", 0.1887, 0.8166, 0.7261], ["O", 0.1023, 0.0076, 0.3011], ["Ga", 0.6089, 0.4671, 0.4043], ["O", 0.3344, 0.9337, 0.3078], ["Nb", 0.3404, 0.4086, 0.7656], ["O", 0.8649, 0.7356, 0.7971], ["O", 0.8121, 0.4867, 0.6407], ["Ga", 0.5126, 0.1698, 0.422], ["O", 0.5544, 0.221, 0.5468], ["Ga", 0.3095, 0.4262, 0.5386], ["Ga", 0.9391, 0.8785, 0.7525], ["Nb", 0.5238, 0.4041, 0.2824], ["O", 0.1635, 0.1513, 0.1969], ["Nb", 0.7305, 0.9272, 0.2935], ["O", 0.2378, 0.6872, 0.7545], ["H", 0.5622, 0.0545, 0.267], ["H", 0.2598, 0.1782, 0.2037], ["H", 0.2256, 0.3614, 0.2807], ["H", 0.5199, 0.7539, 0.234], ["H", 0.4988, 0.8924, 0.8522], ["H", 0.7289, 0.2045, 0.8381], ["H", 0.3476, 0.1978, 0.895], ["H", 0.9501, 0.3457, 0.833]]}, "definitions": "The barrier for holes is the channel's valence edge less the insulator's, and that for electrons is the insulator's conduction edge less the channel's. By our own rule, the glass's valence edge passes over one filled level for every 20 anions, which in oxides usually puts it 0.2 to 0.7 eV under the highest, and with nitrogen can put it further. Its conduction edge passes over up to as many empty levels that are spread over fewer than ten atoms.", "run_times": ["r²SCAN and HSE06 on the channel in our DFT code, 2 runs (3 to 12 atoms): 8 to 30 s each on 16 vCPUs (AMD EPYC, Intel Xeon).", "melt, quench and vibrations of the glass with PET-MAD, 6 runs (112 atoms): 2,828 to 3,188 s each on 4 vCPUs (AMD EPYC).", "r²SCAN relaxation of the glass in our DFT code, 6 runs (112 atoms): 239 to 652 s each on 16 vCPUs (AMD EPYC).", "levels of the glass in our DFT code, once with HSE06 and twice with dielectric-dependent PBE0, 6 runs (112 atoms): 345 to 724 s each on 16 vCPUs (AMD EPYC, Intel Xeon).", "melt and quench of the film with PET-MAD, 16 runs (135 atoms): 1,476 to 3,249 s each on 4 vCPUs (AMD EPYC, Intel Xeon).", "relaxation of the sheet on the film with PET-MAD and D3, 16 runs (171 atoms): 397 to 659 s each on 4 vCPUs (AMD EPYC, Intel Xeon).", "r²SCAN+rVV10 relaxation of the stack in our DFT code, 16 runs (171 atoms): 58 to 159 s each on 16 vCPUs (AMD EPYC, Intel Xeon)."]}